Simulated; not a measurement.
{"formula": "CsBa2CoO4", "space_group": "Cmcm", "property": "altermagnetism and spin splitting", "method": {"name": "r²SCAN+U (U = 2.3 eV on Co)", "program": "dft", "known_error": "Its classing of a given order agreed with a second analysis for all 137 antiferromagnets in our tests, so it is as sure as the calculated order and structure."}, "notes": ["The remaining notes are on the crystal's structure and ground state.", "In our tests on oxides, the gap in r²SCAN with a U missed measured ones by 0.5 eV on average, and was about as often too wide as too narrow.", "r²SCAN+U can choose the wrong magnetic order, or give one to a crystal that really has none."], "values": {"is_altermagnet": false, "largest_spin_moment_within_a_sphere_μB": 2.71}, "structure": {"cell": {"a": 3.717, "b": 13.67, "c": 12.953}, "sites": [["Cs", "4c", 0, 0.0791, 0.25], ["Ba", "8f", 0, 0.3711, 0.0406], ["Co", "4c", 0, 0.8015, 0.25], ["O", "4a", 0, 0, 0], ["O", "4c", 0, 0.3692, 0.25], ["O", "8f", 0, 0.2553, 0.625]], "relaxed_in": "r²SCAN+U (U = 2.3 eV on Co)", "starting_structure": "a calculated one from the Alexandria database"}, "ground_state": {"method": "r²SCAN+U", "program": "dft", "energy_above_hull_meV_per_atom": 45, "magnetic_order": "antiferromagnetic"}, "notes_on_the_results": {"notes": ["In the calculated order, spins are opposed in all of the Co–Co pairs at 3.72 Å. The real crystal's pattern can be another.", "It isn't an altermagnet, since a translation takes one spin's atoms to the other's, which makes the two spins' bands the same at every k-point. None of the orders that were searched is one."]}}